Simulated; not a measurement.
{"series": "Loss of SMe2 from MCl2(SMe2) as a neutral molecule, in the gas", "what_changes": "the central atom, M", "about": "These values are gathered from the members' own records, and the series may have further members that aren't given here. A pair of members is compared in the methods that have both. The methods disagree on it if two put it in opposite orders, each by more than any stated margin, and it's otherwise too close to tell if one is within that margin. Signs are counted likewise. A percentage is null where the mean size is within the margin. Agreement between methods doesn't show that they're right.", "quantities": [{"quantity": "the reaction's enthalpy at 298 K, in kJ/mol", "methods_and_checks": ["Single points, in Gaussian bases, on PBE0-D3(BJ) structures, with shared vibrational and spin–orbit terms. CCSD(T) is in a triple-zeta basis, with MP2's correction to quadruple zeta. A member may never have been made. The check that follows covers only the members that are marked as within it. On 25 measured binding enthalpies of neutral ligands (mostly CO on transition metals, and amines and ethers on group 13), ωB97M-V is off by a mean of 13 kJ/mol (12%), and misses the marks that were set beforehand."], "members": [{"member": "CoCl2(SMe2)", "note": "It's within the check.", "ωB97M-V": 87.6, "PBE0-D3(BJ)": 96.1, "r²SCAN-D4": 98.9, "ωB97M(2)": 92.1, "CCSD(T)": 91.4}, {"member": "NiCl2(SMe2)", "note": "It's within the check. The DFT code warned of NiCl2 in CCSD(T) (reference not lowest), so that method's value is less sure.", "ωB97M-V": 105.1, "PBE0-D3(BJ)": 111.0, "r²SCAN-D4": 114.0, "ωB97M(2)": 111.8, "CCSD(T)": 105.8}, {"member": "ZnCl2(SMe2)", "ωB97M-V": 70.7, "PBE0-D3(BJ)": 76.2, "r²SCAN-D4": 78.4, "ωB97M(2)": 72.4, "CCSD(T)": 73.9}, {"member": "SiCl2(SMe2)", "ωB97M-V": 69.6, "PBE0-D3(BJ)": 85.5, "r²SCAN-D4": 82.5, "ωB97M(2)": 69.8, "CCSD(T)": 67.5}, {"member": "GeCl2(SMe2)", "ωB97M-V": 75.3, "PBE0-D3(BJ)": 85.9, "r²SCAN-D4": 85.5, "ωB97M(2)": 76.1, "CCSD(T)": 74.4}, {"member": "SnCl2(SMe2)", "ωB97M-V": 81.0, "PBE0-D3(BJ)": 87.9, "r²SCAN-D4": 87.3, "ωB97M(2)": 81.0, "CCSD(T)": 79.6}], "agreement": {"margin": 4.0, "all methods": {"on_each_member's_sign": {"agree": 6, "disagree": 0}, "on_each_pair's_order": {"agree": 10, "disagree": 1, "too_close_to_tell": 4}}, "PBE0-D3(BJ) against ωB97M-V": {"on_each_member's_sign": {"agree": 6, "disagree": 0}, "on_each_pair's_order": {"agree": 11, "disagree": 0, "too_close_to_tell": 4}, "mean_difference": 8.88, "mean_absolute_difference_as_percent_of_the_mean_size": 10.9, "mean_absolute_difference_in_changes_between_members_as_percent_of_their_mean_size": 28.9}, "r²SCAN-D4 against ωB97M-V": {"on_each_member's_sign": {"agree": 6, "disagree": 0}, "on_each_pair's_order": {"agree": 12, "disagree": 0, "too_close_to_tell": 3}, "mean_difference": 9.55, "mean_absolute_difference_as_percent_of_the_mean_size": 11.7, "mean_absolute_difference_in_changes_between_members_as_percent_of_their_mean_size": 19.3}, "ωB97M(2) against ωB97M-V": {"on_each_member's_sign": {"agree": 6, "disagree": 0}, "on_each_pair's_order": {"agree": 13, "disagree": 0, "too_close_to_tell": 2}, "mean_difference": 2.32, "mean_absolute_difference_as_percent_of_the_mean_size": 2.8, "mean_absolute_difference_in_changes_between_members_as_percent_of_their_mean_size": 20.2}, "CCSD(T) against ωB97M-V": {"on_each_member's_sign": {"agree": 6, "disagree": 0}, "on_each_pair's_order": {"agree": 13, "disagree": 0, "too_close_to_tell": 2}, "mean_difference": 0.55, "mean_absolute_difference_as_percent_of_the_mean_size": 2.5, "mean_absolute_difference_in_changes_between_members_as_percent_of_their_mean_size": 19.2}}}, {"quantity": "the length of the bond that breaks, in Å", "methods_and_checks": ["Relaxed in PBE0-D3(BJ), in the DFT code. On 33 measured gas-phase bond lengths, PBE0-D3(BJ) is off by a mean of 0.009 Å (0.5%), and passes the marks that were set beforehand."], "members": [{"member": "CoCl2(SMe2)", "PBE0-D3(BJ)": 2.37}, {"member": "NiCl2(SMe2)", "PBE0-D3(BJ)": 2.313}, {"member": "ZnCl2(SMe2)", "PBE0-D3(BJ)": 2.427}, {"member": "SiCl2(SMe2)", "PBE0-D3(BJ)": 2.447}, {"member": "GeCl2(SMe2)", "PBE0-D3(BJ)": 2.576}, {"member": "SnCl2(SMe2)", "PBE0-D3(BJ)": 2.772}]}]}